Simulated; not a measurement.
{"formula": "NbNiP2", "space_group": "P6_3/mmc", "property": "relaxed structure and formation energy", "method": {"name": "r²SCAN", "program": "dft", "known_error": "On compounds other than oxides and halides in our tests, it missed measured formation enthalpies by 0.06 eV per atom and volumes by 1.6% on average. Its competing phases and elements may have used any of our builds. Put on one zero, their energies agreed within 0.13 meV per atom in nine of ten, but about one magnetic run in fifty ended in another state."}, "notes": ["A learned potential took the relaxation's first steps, and DFT finished it. No distortion of lower symmetry was looked for, except any that an order of spins or orbitals brings, so the crystal may be unstable against one.", "The hull is built from a list of measured and predicted phases of these elements, in the same method. Most of those were relaxed by a learned potential and then loosely by DFT, which in a few left the potential's cell as it was.", "In our tests the cohesive energies of 22 transition metals missed by 0.4 eV per atom on average, and a compound carries its elements' errors in proportion.", "The states at the Fermi level are averaged over about 0.1 eV.", "The formation energy is relative to bcc Nb, ferromagnetic fcc Ni and black P (measured enthalpies usually start from red P or else from white P, which lies higher)."], "structure": {"cell": {"a": 3.376, "c": 11.372}, "sites": [["Nb", "2b", 0, 0, 0.25], ["Ni", "2a", 0, 0, 0], ["P", "4f", "1/3", "2/3", 0.1071]], "relaxed_in": "r²SCAN", "before_relaxation": {"source": "a guess, made by putting other elements into another crystal's structure, and relaxing or resizing it with learned potentials", "space_group": "P6_3/mmc", "cell": {"a": 3.385, "c": 11.357}, "sites": [["Nb", "2b", 0, 0, 0.25], ["Ni", "2a", 0, 0, 0], ["P", "4f", "1/3", "2/3", 0.1069]]}}, "values": {"formation_energy_eV_per_atom": -0.814, "energy_above_hull_meV_per_atom": 0, "cohesive_energy_eV_per_atom": 5.28, "band_gap_eV": 0.0, "states_at_fermi_level_per_eV_per_atom": 0.39, "unenhanced_sommerfeld_coefficient_mJ_per_K2_per_mol_of_atoms": 0.91, "density_g_per_cm3": 6.32, "volume_Å3_per_atom": 14.03, "magnetic_order": "none", "dimensions_of_bonding": 3, "is_polar": false, "nearest_neighbours_Å": {"Ni–P": 2.3, "Nb–P": 2.54}, "neighbours": {"Nb": "6 P at 2.54 Å, 2 Ni at 2.84 Å and 6 Nb at 3.38 Å [NbP₆ trigonal prism]", "Ni": "6 P at 2.30 Å and 2 Nb at 2.84 Å [NiP₆ octahedron, angles 85 to 95°]", "P": "3 Ni at 2.30 Å and 3 Nb at 2.54 Å"}, "shortest_distances_of_other_pairs_Å": {"Ni–Ni": 3.38}, "lowest_mixture_of_other_formulas": [{"formula": "NbP", "space_group": "I4_1md", "share_of_atoms": 0.5, "formation_energy_eV_per_atom": -1.107, "structure_is_from": "the Materials Project"}, {"formula": "Ni5P4", "space_group": "P6_3mc", "share_of_atoms": 0.375, "formation_energy_eV_per_atom": -0.504, "structure_is_from": "the Materials Project"}, {"formula": "NiP2", "space_group": "Pnnm", "share_of_atoms": 0.125, "formation_energy_eV_per_atom": -0.436, "structure_is_by_analogy": true}], "energy_above_that_mixture_meV_per_atom": -17}, "measured": ["Measured on NbNiP2 (orthorhombic, Pnma): density 6.25 g/cm³ (directly measured density).", "Measured on NbNiP2 (Pnma): volume 13.78 Å³/atom (diffraction)."], "notes_on_the_results": {"notes": ["Through its 6 P, Nb shares faces with 2 Ni, edges with 6 Nb, and corners with 12 Ni. Through its 6 P, Ni shares faces with 2 Nb, edges with 6 Ni, and corners with 12 Nb.", "The NiP₂ in the mixture lies 20 meV per atom below a measured form, which is in space group C2/c (COD 1526196).", "Another structure of this formula, a measured one (COD 1524303) in space group Pnma, lies 11 meV per atom above the crystal.", "The relaxed crystal is itself among the listed phases, one built by analogy with a form of WNiP₂.", "No lower state came from starting with parallel or opposed spins."]}, "run_times": {"relaxation_and_ground_state": ["The learned potential PET-OMat, first guess at the structure, which DFT may not use (8 atoms): 13 s on 4 vCPUs (AMD EPYC).", "r²SCAN single point, 10 runs: from 6 s (8 atoms, 324 k-points, light settings) to 30 s (16 atoms, 242 k-points, spin-polarised, light settings) on 4 vCPUs (AMD EPYC), summing to 1.7 min.", "r²SCAN single point, 2 runs (16 atoms, 162 k-points, spin-polarised, light settings): 10 s each on 16 vCPUs (AMD EPYC).", "r²SCAN relaxation (8 atoms, 484 k-points, 5 steps): 12 s on 4 vCPUs (AMD EPYC).", "r²SCAN single point with band energies (8 atoms, 576 k-points, bands at 180 k-points): 14 s on 4 vCPUs (AMD EPYC).", "Together these used 15 vCPU-minutes."]}}